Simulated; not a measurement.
{"formula": "U6Co", "space_group": "I4/mcm", "property": "relaxed structure and formation energy", "method": {"name": "r²SCAN", "program": "dft", "known_error": "On compounds of Pa to Cm in our tests, with or without rVV10, it missed over 50 measured formation enthalpies by 0.07 to 0.08 eV per atom and 147 volumes by 2.2% on average."}, "notes": ["A learned potential took the relaxation's first steps, and DFT finished it. No distortion of lower symmetry was looked for, except any that an order of spins or orbitals brings, so the crystal may be unstable against one.", "The values with spin–orbit coupling rest on a further run, with no atom moved and the spins started along c. All the others leave it out. With Pa to Cm we haven't tested the coupling's effect on the formation energy against measurement, and it can differ much between functionals and between programs.", "The hull is built from a list of measured and predicted phases of these elements, in the same method. Most of those were relaxed by a learned potential and then loosely by DFT, which in a few left the potential's cell as it was.", "In our tests the cohesive energies of 22 transition metals missed by 0.4 eV per atom on average, and a compound carries its elements' errors in proportion.", "In our tests the cohesive energies of Th to Cm missed by up to 1 eV per atom.", "The states at the Fermi level are averaged over about 0.1 eV.", "A label such as U1 counts that element's sites, in the structure's order.", "Our list of phases has no other structure of this formula, so none was compared.", "r²SCAN puts the magnetic metals Cr, Fe and Co too low in energy beside many of their compounds, so one that has been made can seem unstable, most of all where that element is among its competing phases. In our tests, the formation energies of CoSb, Co₂P, Zr₂Co, HfCo₂, FeGe, FeSi and Cr₃Si lay about 0.1 to 0.2 eV per atom above measured ones, but those of Pt's alloys with Cr or Fe (CrPt₃, FePt, FePt₃ and Fe₃Pt) lay about as far below.", "A partly filled 5f shell has several states in r²SCAN, and a calculation can end in one that is up to 0.1 eV per atom above the lowest, with another gap and another ranking of the magnetic orders. In our tests, r²SCAN's volumes for metals with moments on uranium ran from 4% too small to 7% too large.", "The moments on uranium are the spins alone, without the orbital moment, which opposes the spin and is usually as large or larger. The real moments on uranium, and their order, may be quite different, and in many such metals they vanish.", "Uranium has no stable isotope, so this crystal is radioactive.", "DFT can miss strong correlation in the 5f bands of uranium, so the real states at the Fermi level may be quite different.", "r²SCAN can give a metal moments that are too large, or that the real one lacks, and can choose the wrong order."], "caution": "Some of these results are doubtful; see the notes after them.", "values": {"formation_energy_eV_per_atom": 0.003, "energy_above_hull_meV_per_atom": 40, "cohesive_energy_eV_per_atom": 5.36, "band_gap_eV": 0.0, "states_at_fermi_level_per_eV_per_atom": 1.64, "unenhanced_sommerfeld_coefficient_mJ_per_K2_per_mol_of_atoms": 3.87, "density_g_per_cm3": 18.32, "volume_Å3_per_atom": 19.25, "magnetic_order": "ferrimagnetic", "kind_of_order_is_decided_in_this_method": false, "net_moment_μB_per_formula_unit": 1.68, "formation_energy_with_spin_orbit_eV_per_atom": -0.027, "band_gap_with_spin_orbit_eV": 0.0, "states_at_fermi_level_with_spin_orbit_per_eV_per_atom": 1.8, "dimensions_of_bonding": 3, "is_polar": false, "nearest_neighbours_Å": {"U–U": 2.56, "Co–Co": 2.59}, "neighbours": {"U1": "13 U (3 at 2.64 to 2.83 and 10 at 3.20 to 3.32 Å)", "U2": "11 U at 2.56 to 3.46 Å and 2 Co at 2.77 Å", "Co": "2 Co at 2.59 Å and 8 U at 2.77 Å"}, "lowest_mixture_of_other_formulas": [{"formula": "U", "share_of_atoms": 0.714}, {"formula": "UCo", "space_group": "I2_13", "share_of_atoms": 0.286, "formation_energy_eV_per_atom": -0.128, "structure_is_from": "the Materials Project"}], "energy_above_that_mixture_meV_per_atom": 40}, "measured": ["Measured: Sommerfeld coefficient 18 mJ/(K²·mol of atoms).", "Measured: band gap 0 eV (D2_c, a metal, no gap).", "Measured: density 17.7 g/cm³."], "structure": {"cell": {"a": 10.193, "c": 5.189}, "sites": [["U", "8h", 0.0915, 0.5915, 0], ["U", "16k", 0.1072, 0.2151, 0], ["Co", "4a", 0, 0, 0.25]], "relaxed_in": "r²SCAN", "before_relaxation": {"source": "a calculated one from the Materials Project", "space_group": "I4/mcm", "cell": {"a": 10.214, "c": 5.16}, "sites": [["U", "8h", 0.094, 0.594, 0], ["U", "16k", 0.1048, 0.2168, 0], ["Co", "4a", 0, 0, 0.25]]}}, "notes_on_the_results": {"notes": ["The formation energy is relative to α-U and ferromagnetic fcc Co (lower in r²SCAN than its usual form).", "The relaxed crystal is itself among the listed phases, and the Materials Project or the COD lists a sample in its space group.", "The magnetic order is undecided, since the lowest states are too close to rank with confidence.", "In its magnetic order, a distortion strains the crystal by up to 1.5% and shifts atoms by up to 0.03 Å, which is averaged out in the structure that is given.", "Spin–orbit coupling's change in the states at the Fermi level is so large that it may come from a sharp peak in the density of states, and is then unreliable."]}, "run_times": {"relaxation_and_ground_state": ["r²SCAN single point, 6 runs (14 atoms): from 58 s (160 k-points, light settings) to 4.6 min (45 k-points, spin-polarised) on 4 vCPUs (AMD EPYC), summing to 16 min.", "r²SCAN single point, 62 runs (spin-polarised): from 63 s to 11 min (both of those: 14 atoms, 160 k-points, light settings) on 16 vCPUs (AMD EPYC), summing to 3.9 h.", "r²SCAN relaxation, 7 runs (14 atoms, 160 k-points): from 1.7 min (7 steps) to 13 min (spin-polarised, 14 steps) on 16 vCPUs (AMD EPYC), summing to 59 min.", "r²SCAN single point with band energies (14 atoms, 320 k-points, bands at 186 k-points, spin-polarised): 3.4 min on 16 vCPUs (AMD EPYC).", "r²SCAN single point with density of states (14 atoms, 81 k-points, 648-point k-mesh for the density of states, spin-polarised): 2.0 min on 16 vCPUs (AMD EPYC).", "r²SCAN+SOC single point with density of states (14 atoms, 81 k-points, 648-point k-mesh for the density of states): 18 min on 16 vCPUs (AMD EPYC).", "Together these used 86 vCPU-hours."]}}